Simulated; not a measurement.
{"formula": "CeCoSb2", "space_group": "P4/nmm", "property": "Bader charges", "method": {"name": "r²SCAN, with Bader's analysis of the density", "program": "our DFT code", "known_error": "In our tests on over 100 crystals, our DFT code's and VASP's mean charges of an element differed by 0.01 e in the median, and by about 0.3 e at most, in perchlorates, where our DFT code's match a calculation with all the electrons."}, "notes": ["Sites are numbered by element in the order of the structure's list, and are given only where an element's atoms differ by 0.05 e or more.", "A Bader charge is not an oxidation state: in a salt it's usually smaller, and in an alloy it also counts how the atoms share the space.", "Our own script averages the atoms' charges, and gives any maximum of the density on a bond between two like atoms of a non-metal or metalloid to those atoms.", "Electrons between the atoms, as in an electride, count as an atom's unless the density has a maximum there.", "The values leave out spin–orbit coupling.", "The remaining notes are on the crystal's structure and ground state.", "r²SCAN leaves the 4f electron of trivalent Ce at the Fermi level, which can make an insulator a metal. A partly filled 4f shell has several states in r²SCAN, and a calculation can end in one that is up to 0.1 eV per atom above the lowest. r²SCAN puts the magnetic metals Cr, Fe and Co too low in energy beside many of their compounds, so one that has been made can seem unstable, most of all where that element is among its competing phases.", "r²SCAN can give a metal moments that are too large, or that the real one lacks, and can choose the wrong order."], "caution": "The crystal's structure or ground state is in some doubt; see the notes after the results.", "values": {"mean_charges_e": {"Ce": 1.47, "Co": -0.25, "Sb": -0.61}, "charges_of_unlike_sites_e": {"Sb1": -0.55, "Sb2": -0.67}, "mean_basin_volumes_Å3": {"Ce": 21.1, "Co": 14.3, "Sb": 29.1}}, "structure": {"origin_choice": 2, "cell": {"a": 4.391, "c": 9.708}, "sites": [["Ce", "2c", 0.25, 0.25, 0.2362], ["Co", "2a", 0.75, 0.25, 0], ["Sb", "2b", 0.75, 0.25, 0.5], ["Sb", "2c", 0.25, 0.25, 0.8653]], "relaxed_in": "r²SCAN", "starting_structure": "a calculated one from the Materials Project"}, "ground_state": {"method": "r²SCAN", "program": "our DFT code", "energy_above_hull_meV_per_atom": 65, "magnetic_order": "ferrimagnetic", "kind_of_order_is_decided_in_this_method": false}, "notes_on_the_results": {"notes": ["The remaining notes are on the crystal's structure and ground state.", "The magnetic order is undecided, since the lowest states are too close to rank with confidence."]}, "run_times": {"this_property": ["Our DFT code, r²SCAN single point with Bader charges (8 atoms, 512 k-points, spin-polarised): 2.1 min on 4 vCPUs (AMD EPYC)."]}}